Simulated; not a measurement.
{"formula": "La2C2Se", "space_group": "C2/c", "property": "relaxed structure and formation energy", "method": {"name": "r²SCAN", "program": "dft", "known_error": "On compounds other than oxides and halides in our tests, it missed measured formation enthalpies by 0.06 eV per atom and volumes by 1.6% on average. Its competing phases and elements may have used any of our builds. Put on one zero, their energies agreed within 0.13 meV per atom in nine of ten, but about one magnetic run in fifty ended in another state."}, "notes": ["A learned potential took the relaxation's first steps, and DFT finished it. No distortion of lower symmetry was looked for, except any that an order of spins or orbitals brings, so the crystal may be unstable against one.", "The hull is built from a list of measured and predicted phases of these elements, in the same method. Most of those were relaxed by a learned potential and then loosely by DFT, which in a few left the potential's cell as it was.", "The states at the Fermi level are averaged over about 0.1 eV.", "Our list of phases has no other structure of this formula, so none was compared."], "structure": {"cell": {"a": 14.47, "b": 4.287, "c": 7.23, "beta": 102.14}, "sites": [["La", "8f", 0.1402, 0.2015, 0.1415], ["C", "8f", 0.2283, 0.3672, 0.5297], ["Se", "4e", 0, 0.712, 0.25]], "relaxed_in": "r²SCAN", "before_relaxation": {"source": "a calculated one from the Alexandria database", "space_group": "C2/c", "cell": {"a": 14.428, "b": 4.316, "c": 7.194, "beta": 101.9}, "sites": [["La", "8f", 0.1401, 0.2035, 0.1426], ["C", "8f", 0.2283, 0.3684, 0.5294], ["Se", "4e", 0, 0.7124, 0.25]]}}, "values": {"formation_energy_eV_per_atom": -1.148, "energy_above_hull_meV_per_atom": 0, "cohesive_energy_eV_per_atom": 6.27, "band_gap_eV": 0.0, "states_at_fermi_level_per_eV_per_atom": 0.27, "unenhanced_sommerfeld_coefficient_mJ_per_K2_per_mol_of_atoms": 0.64, "density_g_per_cm3": 5.77, "volume_Å3_per_atom": 21.92, "magnetic_order": "none", "dimensions_of_bonding": 3, "is_polar": false, "nearest_neighbours_Å": {"C–C": 1.31, "La–C": 2.48, "La–Se": 3.13}, "neighbours": {"La": "5 C at 2.48 to 2.94 Å and 3 Se (1 at 3.13, 1 at 3.14 and 1 at 3.19 Å)", "C": "1 C at 1.31 Å and 5 La at 2.48 to 2.94 Å", "Se": "6 La (2 at 3.13, 2 at 3.14 and 2 at 3.19 Å)"}, "shortest_distances_of_other_pairs_Å": {"La–La": 3.88}, "lowest_mixture_of_other_formulas": [{"formula": "LaC2", "space_group": "C2/c", "share_of_atoms": 0.6, "formation_energy_eV_per_atom": -0.324, "structure_is_from": "Alexandria"}, {"formula": "LaSe", "space_group": "Fm-3m", "share_of_atoms": 0.4, "formation_energy_eV_per_atom": -2.256, "structure_is_from": "the Materials Project"}], "energy_above_that_mixture_meV_per_atom": -51}, "notes_on_the_results": {"notes": ["Through its 5 C and 3 Se, La shares faces with 4 La, edges with 10 La, and corners with 3 La.", "The formation energy is relative to double hcp La, graphite and trigonal Se.", "The LaC₂ in the mixture lies 2 meV per atom below a measured form, which is in space group I4/mmm (COD 4124622).", "The relaxed crystal is itself among the listed phases, one from Alexandria.", "No lower state came from starting with parallel spins.", "It has no gap, as the valence and conduction bands overlap, by at least 0.26 eV."]}, "run_times": {"relaxation_and_ground_state": ["The learned potential PET-MAD, first guess at the structure, which DFT may not use (10 atoms): 12 s on 4 vCPUs (Intel Xeon).", "r²SCAN single point, 4 runs (10 atoms): from 8 s (160 k-points, light settings) to 25 s (160 k-points, spin-polarised, light settings) on 4 vCPUs, summing to 66 s.", "r²SCAN single point (10 atoms, 160 k-points, spin-polarised, light settings): 3 s on one H100 GPU.", "r²SCAN relaxation (10 atoms, 200 k-points, 7 steps): 44 s on 4 vCPUs (Intel Xeon 6975P-C).", "r²SCAN single point with band energies (10 atoms, 225 k-points, bands at 282 k-points): 30 s on 16 vCPUs (AMD EPYC).", "r²SCAN single point with band energies, 2 runs (10 atoms, 225 k-points): 30 s (bands at 61 k-points) and 34 s (bands at 60 k-points) on 4 vCPUs (Intel Xeon Platinum 8488C).", "Together these used 20 vCPU-minutes and 3 s of an H100."]}}